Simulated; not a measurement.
{"step": "cyclo[C(C)CCHCHCH]* → cyclo[CCCHCHCH]* + C*", "face": "NiAl(110)", "about": "Part of a network of reactions for the thermal atomic layer deposition of NiAl on itself. The slab was cut from the crystal at rev-vdW-DF2's lattice (a = 2.881 Å), and is 6.2 Å thick, with its lowest 50% of atoms held and Al and Ni outermost. In rev-vdW-DF2 it had the lowest surface energy of 8 endings of 5 low-index faces that aren't polar, each in its smallest cell, at chemical potentials midway between those of the film's equilibria with its two neighbouring solids. In rev-vdW-DF2's tests of this slab with Cl, CO and an adatom, a finer k-mesh than the energies' moved an energy of adsorption by up to 0.02 eV (1.2%), a wider cell (where the site was the same) by 0.01 eV (1.1%), and more held layers by 0.04 eV (2.9%), where the percentages are of those energies' mean size.", "method": "Plane-wave PAW DFT in our DFT code. rev-vdW-DF2 made the structures and vibrations, from starts that learned potentials proposed, and r²SCAN+rVV10, optB88-vdW and RPBE are single points on those structures. optB88-vdW is close kin to rev-vdW-DF2, so their agreement shows little, and RPBE has no dispersion, so it binds large fragments too weakly. A star marks what is adsorbed. Each fragment is alone in its cell on a clean face, where a film that grows is crowded and rough. Energies are electronic, with no zero-point energy unless they say so. The slab is Al32Ni32, with its lowest 32 atoms held, in a cell of 0.94 nm² by 25 Å, with a dipole correction. Its k-mesh is 2×2 shifted for structures and 3×3 for energies, which are extrapolated from a Gaussian smearing of 0.2 eV. Each energy had a search for lower electronic states. rev-vdW-DF2's also tested for a magnet, and the other methods have spin only where it found one. Wavenumbers are with the slab held still, so by the reduced mass the stretch of a bond to one of its atoms is too low, by up to about half where that atom is much the lighter. Reactants and products are each at their lowest found, and apart, from runs that aren't among those timed here. Atoms count as bonded within 1.22 times the sum of their covalent radii plus 0.1 Å, and hollows of different stacking aren't told apart.", "search": "The learned potential PET-MAD began 18 scans and 40 guesses with the bonds half made, and refined the lowest, which it also tried at 24 other places. Another learned potential climbed from 32 copies of the lowest tops. DFT tried 1 of the lowest paths, and a lower one may exist. Moves between sites and conformers are taken to be faster than the step. One calculator jumped between all these structures, which is the likely cause of any warning on its trajectory's energy.", "known_errors": ["Against 15 barriers of small molecules on Ru, Rh, Ir and NiAl, derived from measurements (three are those of functionals that match molecular beams, one of them RPBE), the mean absolute error was 0.41 eV (46% of the mean size) in rev-vdW-DF2, 0.50 (55%) in r²SCAN+rVV10, 0.35 (39%) in optB88-vdW and 0.16 (18%) in RPBE. On average rev-vdW-DF2 put the 7 from the gas 0.56 eV (77%) too low, the 5 splittings on the surface 0.29 eV (31%) too low and the 3 recombinations 0.28 eV (22%) too high. In rev-vdW-DF2, 29 differences between them of over 0.2 eV (0.87 on average) were 58% off, and 86% had the right sign. So rev-vdW-DF2 missed our pass mark (0.2 eV and 25%, with differences under 50% off and 85% right in sign). RPBE met it. Trends between faces are barely tested. No measured case had a halogen, a precursor or a large ligand, or was on Mo or a silicide.", "A random 162 steps were searched again on PET-MAD alone, about three times as hard and from another seed. In rev-vdW-DF2 its top was over 0.1 eV lower (about 14% of a typical barrier) in 24, and that much higher in 11. Only 10 of the lower ones were converged saddles that lead to the products, and those were at most 0.5 eV lower.", "As a test of the program alone, VASP made r²SCAN+rVV10 single points on the same structures for 1099 steps of smaller fragments without spin. Its barriers differed from our DFT code's by a mean 0.004 eV (0.6% of their mean size), and by at most 0.03."], "outcome": "The top is a saddle that was converged on DFT's forces, with a negative curvature along its mode. DFT relaxations from its two sides gave the structures before and after it. Those could stop at 0.05 eV/Å, so either may be a shelf and no true minimum.", "top_above_the_reactants_eV": {"rev-vdW-DF2": 0.94, "r²SCAN+rVV10": 0.87, "optB88-vdW": 0.91, "RPBE": 0.83, "range": "0.11 eV, 12% of their mean size (0.07 eV without RPBE)"}, "reaction_energy_eV": {"rev-vdW-DF2": 0.21, "r²SCAN+rVV10": 0.07, "optB88-vdW": 0.14, "RPBE": 0.09, "range": "0.14 eV, 110% of their mean size (0.14 eV without RPBE)", "signs": "agree"}, "rates": {"about": "By transition-state theory, at kT/h over the highest in free energy of the top and the two sides, with no tunnelling, diffusion or count of equivalent paths. Where two fragments meet, a constant is per site, and is to be multiplied by both coverages. The adsorbate's atoms vibrate harmonically on a rigid slab, with imaginary modes and those under 50 cm⁻¹ raised to that, which understates the entropy of what is loosely bound.", "°C": [200, 300, 400], "forward": {"rev-vdW-DF2_zero_point_change_to_the_top_eV": -0.04, "rev-vdW-DF2_prefactor_over_the_top_at_300_°C_per_s": "1.0e+13", "log10_rate_constant_per_s": {"rev-vdW-DF2": [3.4, 5.1, 6.3], "r²SCAN+rVV10": [4.1, 5.7, 6.8], "optB88-vdW": [3.7, 5.4, 6.5], "RPBE": [4.5, 6.0, 7.1], "range": [1.1, 0.9, 0.8], "range_without_RPBE": [0.7, 0.6, 0.5]}}, "backward": {"rev-vdW-DF2_zero_point_change_to_the_top_eV": -0.02, "rev-vdW-DF2_prefactor_over_the_top_at_300_°C_per_s": "4.4e+12", "log10_rate_constant_per_s": {"rev-vdW-DF2": [5.1, 6.4, 7.4], "r²SCAN+rVV10": [4.3, 5.8, 6.8], "optB88-vdW": [4.6, 6.1, 7.1], "RPBE": [4.9, 6.3, 7.3], "range": [0.8, 0.6, 0.6], "range_without_RPBE": [0.8, 0.6, 0.6]}}}, "in_rev-vdW-DF2": {"apart": {"cyclo[C(C)CCHCHCH]*": "C to 2 Al and 2 Ni; C to 1 Ni (×2); C to 1 Al and 1 Ni", "C*": "C to 3 Al and 2 Ni", "cyclo[CCCHCHCH]*": "C to 2 Al and 1 Ni (×2)"}, "along_the_path": {"before": {"eV_against_the_top_on_the_structures_mesh": -0.92, "parting_C1–C2_Å": 1.46, "bonded": "C to 2 Al and 2 Ni; C to 1 Al and 1 Ni; C to 2 Al and 1 Ni"}, "top": {"eV_against_the_top_on_the_structures_mesh": 0.0, "parting_C1–C2_Å": 2.11, "bonded": "C to 3 Al and 2 Ni; C to 2 Al and 1 Ni (×2)"}, "after": {"eV_against_the_top_on_the_structures_mesh": -0.32, "parting_C1–C2_Å": 2.8, "bonded": "C to 3 Al and 2 Ni; C to 1 Al and 1 Ni; C to 2 Al and 1 Ni"}}, "at_the_top": {"bonds_to_the_slab_Å": {"C1–Ni(s)": [1.84, 1.84], "C1–Al(s)": [2.04, 2.11, 2.43], "C2–Ni(s)": [1.96], "C2–Al(s)": [2.23, 2.39], "C3–Ni(s)": [2.03], "C3–Al(s)": [2.07, 2.22]}, "own_bonds_Å": {"C2–C3": 1.52, "C3–C4": 1.43, "C4–H5": 1.09, "C4–C6": 1.4, "C6–H7": 1.09, "C2–C8": 1.42, "C6–C8": 1.4, "C8–H9": 1.09}, "bader_charge_e": -2.91, "bader_charges_e": {"C1": -1.57, "C2": -0.49, "C3": -0.89, "C4": -0.03, "H5": 0.04, "C6": -0.03, "H7": 0.04, "C8": -0.02, "H9": 0.04}, "work_function_eV": {"clean": 4.89, "with_it": 4.55}, "d_band_centre_of_the_bonded_atoms_when_clean_eV": -1.53, "largest_move_of_a_slab_atom_Å": 0.38, "wavenumbers_cm-1": "225i 79 148 199 268 285 314 477 560 585 697 720 785 793 815 891 914 1051 1073 1112 1191 1272 1400 1413 3109 3123 3134", "structure_Å": "C1 0.00 0.00 0.43; C2 -1.78 -0.56 1.43; C3 -2.86 0.50 1.37; C4 -3.13 0.82 2.74; H5 -3.89 1.52 3.07; C6 -2.29 0.07 3.58; H7 -2.29 0.12 4.66; C8 -1.46 -0.75 2.80; H9 -0.68 -1.42 3.16; Al(s) 0.00 0.05 -2.00; Al(s) -1.55 1.37 0.02; Al(s) 1.66 -1.13 0.07; Ni(s) 1.01 1.48 0.01; Ni(s) -0.99 -1.45 -0.12; Al(s) -3.41 -1.21 0.06; Ni(s) -4.06 1.18 -0.12"}}, "run_times": ["a search for a fragment's poses with the learned potential PET-MAD (73 atoms): 611 s on 16 vCPUs (AMD EPYC).", "a search for a step's saddles with the learned potential PET-MAD (73 atoms): 920 s on 16 vCPUs (AMD EPYC).", "rev-vdW-DF2 search for a saddle and its ends in our DFT code, with the learned potential PET-MAD choosing the steps (73 atoms): 216 s on 16 vCPUs (AMD EPYC).", "rev-vdW-DF2 relaxation of a slab in our DFT code (64 atoms): 23 s on 16 vCPUs (AMD EPYC).", "rev-vdW-DF2 single point on a slab in our DFT code, with a search for lower electronic states, 3 runs (64 to 73 atoms): 12 to 166 s each on 16 vCPUs (AMD EPYC).", "r²SCAN+rVV10 single point on a slab in our DFT code, with a search for lower electronic states, 2 runs (64 to 73 atoms): 68 to 79 s each on 16 vCPUs (AMD EPYC).", "optB88-vdW single point on a slab in our DFT code, with a search for lower electronic states, 2 runs (64 to 73 atoms): 25 to 43 s each on 16 vCPUs (AMD EPYC).", "RPBE single point on a slab in our DFT code, with a search for lower electronic states, 2 runs (64 to 73 atoms): 17 to 24 s each on 16 vCPUs (AMD EPYC).", "searches for saddles and their ends with a learned potential, and not DFT (73 atoms): 28 s on one shared H100.", "rev-vdW-DF2 force constants of an adsorbate by finite differences in our DFT code, 2 runs (73 atoms): 184 to 276 s each on 16 vCPUs (AMD EPYC)."]}